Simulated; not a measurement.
{"material": "amorphous SiO₂/largely crystalline HfO₂ with an oxide layer of 75% Sc and 25% P", "family": "dipole layers between amorphous silica and largely crystalline hafnia", "design": {"dopant": "P", "codopant": "Sc", "share": 75}, "added_cations_1e14_per_cm2": {"P": 1.81, "Sc": 5.44}, "method": "Learned potentials made this structure. NEP89 quenched the two films, and PET-MAD relaxed them, and then, with every mass set to 25 u, melted the middle of the stack at 5000 K, held it at 3200 K for 4.5 ps, cooled it to 1400 K in 9 ps and then to 100 K, and relaxed it. r²SCAN at 500 eV (PAW, Γ point, dipole correction) then relaxed it for up to 12 steps, towards 0.12 eV/Å. Atoms tagged 0 stayed where the potentials put them, and those tagged 2 moved as one body. The undoped stacks' and crystalline oxides' values were calculated beforehand in the DFT code, with the same PAW files. A threshold shift is the vacuum step of a blank, which is the same stack with a layer of HfO₂, less this stack's. In trials with P alone, no chain of bonds joined the silica to the hafnia in 3 of 16 cells. The shift of such a cell is that of two separate faces with the oxide between them, and not of a bonded gate stack.", "check_against_measurements": "This method missed its check: for six elements, differences between mean shifts were 0.32 V off, where 0.25 was allowed and predicting no change gives 0.44. That supports a large change's direction, and not its size. The other quantities are unchecked. No measured shift was compared for P. Measured with Sc alone, in other stacks: −0.05 V for a whole film of its oxide, with fixed charge taken out (Adachi et al., ECS Transactions 11(4), 157, 2007).", "limits": "There is no silicon channel, gate metal or fixed charge, and the layer was put at the interface by hand. The potentials have no explicit long-range electrostatics. PET-MAD's energies favour large dipoles more than r²SCAN's do, so it probably exaggerates differences between layers. The slab's free faces can set its gap. The melt's height is fixed by an assumed volume for each oxide, which the added thickness mostly repeats.", "note": "This is one small glass. Its step scatters from glass to glass by 0.6 to 1.2 V, depending on the layer, so only the mean of many is a prediction. A state's shares are as the DFT code divides it among the atoms, and another division would give other shares.", "zero_of_the_shifts": "The blank only adds HfO₂ to HfO₂, which should shift nothing, yet its vacuum step lies 0.26 ± 0.05 V from that of the stack with no layer, for an unknown cause. So the zero of these shifts is unsure by about that much, and those from the blank were mostly more negative than the measured ones. This layer's mean shift is negative from the blank and positive from the stack with no layer, so the calculation doesn't show which way it moves a threshold.", "threshold_shift_of_all_cells_V": {"mean": -0.219, "standard_error": 0.077, "cells": 128, "mean_from_the_stack_with_no_layer": 0.046}, "r2SCAN": {"vacuum_step_hafnia_less_silica_eV": -1.23, "slab_gap_eV": 4.275, "highest_filled_state_shares": {"O": 0.95, "Si": 0.0, "Hf": 0.04, "Sc": 0.0, "P": 0.0}, "lowest_empty_state_shares": {"O": 0.26, "Si": 0.01, "Hf": 0.06, "Sc": 0.67, "P": 0.01}, "threshold_shift_V": -0.29, "largest_force_left_eV_per_angstrom": 0.832, "dopants": {"P": {"effective_coordination_number": 3.97, "oxygen_bond_angstrom": 1.54, "share_of_its_oxygens_on_Si": 0.12, "share_of_its_oxygens_on_Hf": 0.5}, "Sc": {"effective_coordination_number": 5.01, "oxygen_bond_angstrom": 2.085, "share_of_its_oxygens_on_Si": 0.24, "share_of_its_oxygens_on_Hf": 0.72}}, "Si_O_Si_bridges": 45, "oxygens_on_one_Si": 6, "O_O_bonds": 0}, "structure_from_the_learned_potentials": {"cell_angstrom": [10.5, 10.5, 29.0], "elements": "O Si O Si O O O Si O O Si Si O O Si Si O Si O Si O O O O O O Si O O Si Si O Si O O O O O O O O O Si O Si Si Si Si O O O O O O O O Si Si O O O O Si Si O O Si O O O O Si O O Hf O Hf O O O O O O O Hf Hf O Hf O O O O O O O O O O O Hf O Hf O O O Hf Hf O Hf O Hf O O O O Hf O O O O O Hf Hf Hf O Hf O Hf O O O O O Hf Hf O Hf Hf Hf O Hf O Hf O O Sc O O O O O Sc O O O O O Sc P Sc O Sc P O Sc O", "tags": "1001101011100111000101100011100111001000000110010111100010001011001111101211211111111112221221112222222121112221222121212221111122212112222111221111111111111111111111", "positions_angstrom": [[7.379, 2.775, 11.376], [8.084, 5.656, 6.538], [2.458, 1.23, 7.734], [0.879, 1.474, 11.801], [4.083, 6.099, 9.858], [4.621, 7.228, 5.443], [2.533, 3.17, 9.753], [8.967, 0.831, 7.122], [4.072, 7.185, 12.191], [5.859, 8.037, 10.383], [2.994, 3.475, 11.266], [7.81, 8.662, 6.739], [7.625, 8.585, 8.372], [8.513, 6.532, 10.675], [3.124, 6.373, 11.14], [6.607, 9.181, 9.495], [8.011, 5.58, 8.166], [2.859, 3.557, 5.705], [8.404, 7.239, 6.211], [8.191, 6.13, 12.199], [5.014, 1.647, 7.181], [7.566, 0.34, 13.384], [9.984, 2.355, 11.878], [6.356, 9.006, 6.107], [0.539, 3.223, 7.902], [4.599, 8.04, 7.906], [5.827, 2.444, 11.091], [9.3, 4.179, 10.014], [2.295, 6.115, 16.127], [5.016, 5.669, 5.857], [3.93, 6.607, 8.332], [7.23, 10.106, 10.701], [1.232, 7.414, 9.154], [2.611, 4.972, 11.748], [9.648, 1.973, 6.174], [4.716, 5.544, 7.435], [9.738, 9.606, 10.909], [10.43, 6.488, 8.89], [6.643, 5.344, 5.773], [5.637, 10.237, 8.696], [2.336, 6.854, 8.09], [2.965, 3.714, 7.316], [6.07, 1.26, 8.328], [6.652, 6.58, 12.472], [5.588, 7.697, 11.949], [10.417, 3.417, 6.384], [4.815, 8.59, 6.377], [1.61, 0.098, 14.522], [9.85, 0.458, 8.417], [1.079, 0.835, 10.34], [0.228, 0.222, 15.399], [2.153, 2.431, 12.168], [1.826, 7.191, 10.668], [3.967, 4.629, 5.11], [7.546, 1.38, 7.68], [0.984, 8.976, 8.982], [6.612, 10.447, 12.146], [3.644, 0.997, 6.592], [3.87, 9.921, 6.162], [9.304, 4.615, 6.153], [4.611, 3.429, 11.483], [1.226, 3.705, 5.401], [9.094, 5.695, 9.39], [8.863, 3.426, 11.399], [8.76, 9.914, 6.334], [3.258, 1.998, 5.345], [0.056, 10.161, 9.692], [5.494, 1.092, 11.923], [5.783, 2.287, 9.505], [8.604, 4.603, 12.493], [0.942, 0.378, 13.044], [2.073, 2.758, 8.269], [1.812, 3.68, 16.596], [3.211, 9.166, 22.068], [7.312, 2.188, 16.043], [3.115, 10.37, 18.111], [1.459, 8.052, 22.354], [1.434, 7.58, 20.141], [1.502, 10.426, 20.146], [5.065, 2.517, 20.222], [8.244, 7.838, 20.099], [10.188, 8.266, 18.299], [6.126, 7.334, 17.904], [4.724, 9.423, 16.366], [3.275, 1.273, 19.747], [3.29, 6.521, 19.746], [6.856, 4.94, 18.187], [10.21, 0.138, 23.456], [8.458, 4.236, 23.883], [4.957, 4.236, 23.89], [5.057, 6.976, 15.216], [8.461, 1.43, 23.832], [1.461, 9.49, 23.88], [3.154, 7.857, 18.136], [4.874, 5.273, 19.818], [9.945, 5.414, 18.307], [10.208, 9.166, 22.067], [8.458, 9.488, 23.882], [4.959, 6.679, 23.833], [3.21, 5.386, 23.459], [10.206, 1.389, 21.872], [3.211, 0.135, 23.459], [1.456, 6.68, 23.825], [8.349, 5.33, 20.247], [1.455, 1.432, 23.829], [10.398, 1.365, 19.773], [9.92, 6.758, 19.709], [8.028, 0.002, 16.037], [6.709, 0.136, 23.459], [3.212, 3.916, 22.068], [8.457, 2.8, 22.357], [8.703, 0.157, 19.672], [6.705, 3.917, 22.069], [3.211, 1.389, 21.877], [4.96, 9.487, 23.886], [8.62, 4.022, 18.767], [6.704, 6.64, 21.877], [6.749, 10.022, 18.288], [6.707, 9.168, 22.067], [1.598, 2.488, 20.216], [10.209, 6.638, 21.872], [8.458, 8.051, 22.356], [6.708, 5.385, 23.461], [1.482, 9.17, 18.656], [4.934, 7.813, 20.178], [0.456, 2.034, 16.528], [4.959, 0.018, 19.929], [4.98, 9.063, 18.447], [1.462, 4.238, 23.882], [3.21, 6.639, 21.875], [4.962, 1.43, 23.835], [6.988, 2.339, 18.065], [8.46, 6.677, 23.826], [6.647, 6.433, 19.737], [6.192, 5.822, 16.312], [10.21, 3.914, 22.067], [4.959, 8.049, 22.358], [1.461, 2.8, 22.355], [10.21, 5.386, 23.456], [0.256, 0.322, 17.917], [6.811, 1.027, 19.749], [9.272, 2.502, 15.68], [4.958, 2.799, 22.359], [6.708, 1.391, 21.875], [2.449, 9.254, 14.705], [6.236, 9.776, 15.066], [3.862, 2.234, 17.992], [7.65, 8.45, 14.455], [6.605, 3.956, 15.684], [9.891, 8.2, 15.259], [4.212, 4.75, 16.944], [9.158, 10.05, 14.381], [8.488, 2.589, 20.255], [2.381, 5.186, 18.521], [8.113, 6.334, 15.677], [5.646, 1.192, 15.431], [5.763, 9.137, 12.767], [3.92, 0.95, 16.469], [8.724, 7.383, 14.76], [5.163, 3.672, 18.565], [10.12, 2.7, 18.244], [8.752, 9.666, 17.94], [2.627, 4.913, 17.002], [9.124, 6.846, 13.352], [3.386, 7.799, 15.742], [2.339, 1.356, 15.308]]}, "structure_after_r2SCAN": {"cell_angstrom": [10.5, 10.5, 29.0], "elements": "O Si O Si O O O Si O O Si Si O O Si Si O Si O Si O O O O O O Si O O Si Si O Si O O O O O O O O O Si O Si Si Si Si O O O O O O O O Si Si O O O O Si Si O O Si O O O O Si O O Hf O Hf O O O O O O O Hf Hf O Hf O O O O O O O O O O O Hf O Hf O O O Hf Hf O Hf O Hf O O O O Hf O O O O O Hf Hf Hf O Hf O Hf O O O O O Hf Hf O Hf Hf Hf O Hf O Hf O O Sc O O O O O Sc O O O O O Sc P Sc O Sc P O Sc O", "tags": "1001101011100111000101100011100111001000000110010111100010001011001111101211211111111112221221112222222121112221222121212221111122212112222111221111111111111111111111", "positions_angstrom": [[7.48, 2.746, 11.226], [8.084, 5.656, 6.538], [2.458, 1.23, 7.734], [1.112, 1.573, 11.621], [4.106, 6.144, 9.861], [4.621, 7.228, 5.443], [2.582, 3.285, 9.716], [8.967, 0.831, 7.122], [4.127, 7.329, 12.171], [5.918, 8.043, 10.392], [3.117, 3.63, 11.206], [7.81, 8.662, 6.739], [7.625, 8.585, 8.372], [8.506, 6.503, 10.616], [3.183, 6.48, 11.155], [6.607, 9.176, 9.472], [8.011, 5.58, 8.166], [2.859, 3.557, 5.705], [8.404, 7.239, 6.211], [8.246, 6.088, 12.144], [5.014, 1.647, 7.181], [7.747, 0.586, 13.05], [10.115, 2.306, 11.78], [6.356, 9.006, 6.107], [0.539, 3.223, 7.902], [4.599, 8.04, 7.906], [5.893, 2.52, 11.01], [9.406, 4.169, 9.958], [2.621, 6.417, 15.713], [5.016, 5.669, 5.857], [3.93, 6.607, 8.332], [7.338, 10.131, 10.578], [1.238, 7.405, 9.157], [2.707, 5.079, 11.786], [9.648, 1.973, 6.174], [4.716, 5.544, 7.435], [9.938, 9.875, 11.075], [10.43, 6.488, 8.89], [6.643, 5.344, 5.773], [5.637, 10.237, 8.696], [2.336, 6.854, 8.09], [2.965, 3.714, 7.316], [6.07, 1.26, 8.328], [6.736, 6.604, 12.463], [5.686, 7.767, 11.986], [10.417, 3.417, 6.384], [4.815, 8.59, 6.377], [1.762, 0.346, 14.268], [9.85, 0.458, 8.417], [1.191, 0.977, 10.118], [0.268, 0.788, 14.701], [2.277, 2.573, 12.092], [1.849, 7.241, 10.665], [3.967, 4.629, 5.11], [7.546, 1.38, 7.68], [0.984, 8.976, 8.982], [6.678, 10.541, 11.987], [3.644, 0.997, 6.592], [3.87, 9.921, 6.162], [9.304, 4.615, 6.153], [4.731, 3.558, 11.423], [1.226, 3.705, 5.401], [9.111, 5.673, 9.362], [8.961, 3.394, 11.321], [8.76, 9.914, 6.334], [3.258, 1.998, 5.345], [0.142, 10.236, 9.671], [5.513, 1.139, 11.768], [5.778, 2.356, 9.432], [8.658, 4.552, 12.418], [1.371, 0.308, 12.636], [2.073, 2.758, 8.269], [2.183, 3.984, 16.154], [3.598, 9.472, 21.608], [7.635, 2.551, 15.6], [3.518, 10.675, 17.711], [1.845, 8.358, 21.893], [1.817, 7.906, 19.67], [1.846, 10.722, 19.658], [5.442, 2.847, 19.77], [8.626, 8.144, 19.659], [10.556, 8.597, 17.817], [6.47, 7.656, 17.507], [5.102, 9.743, 15.978], [3.668, 1.592, 19.288], [3.67, 6.835, 19.303], [7.23, 5.255, 17.753], [10.596, 0.445, 22.996], [8.845, 4.543, 23.422], [5.344, 4.542, 23.43], [5.387, 7.296, 14.845], [8.847, 1.737, 23.371], [1.848, 9.797, 23.42], [3.544, 8.156, 17.678], [5.254, 5.594, 19.365], [10.344, 5.741, 17.833], [10.595, 9.473, 21.607], [8.844, 9.795, 23.422], [5.345, 6.985, 23.372], [3.597, 5.692, 22.998], [10.593, 1.695, 21.412], [3.598, 0.442, 22.999], [1.843, 6.986, 23.365], [8.761, 5.637, 19.77], [1.842, 1.738, 23.369], [10.795, 1.66, 19.316], [10.308, 7.086, 19.226], [8.378, 0.434, 15.714], [7.096, 0.443, 22.998], [3.598, 4.223, 21.607], [8.844, 3.107, 21.896], [9.1, 0.497, 19.181], [7.092, 4.224, 21.609], [3.597, 1.696, 21.416], [5.346, 9.794, 23.426], [9.024, 4.342, 18.283], [7.09, 6.946, 21.416], [7.124, 10.319, 17.865], [7.093, 9.474, 21.606], [1.996, 2.794, 19.769], [10.595, 6.945, 21.412], [8.844, 8.358, 21.896], [7.094, 5.692, 23.0], [1.849, 9.49, 18.146], [5.299, 8.129, 19.748], [0.734, 2.426, 16.057], [5.351, 0.35, 19.52], [5.376, 9.402, 18.048], [1.848, 4.544, 23.422], [3.597, 6.946, 21.415], [5.349, 1.736, 23.374], [7.323, 2.666, 17.612], [8.847, 6.984, 23.366], [7.04, 6.736, 19.294], [6.56, 6.181, 15.913], [10.597, 4.221, 21.607], [5.346, 8.356, 21.897], [1.847, 3.107, 21.895], [10.597, 5.692, 22.995], [0.65, 0.644, 17.365], [7.202, 1.355, 19.292], [9.543, 3.117, 15.423], [5.345, 3.106, 21.899], [7.094, 1.698, 21.414], [2.523, 9.54, 14.783], [6.769, 10.123, 14.891], [4.262, 2.526, 17.522], [8.088, 8.795, 13.855], [6.923, 4.345, 15.239], [10.368, 8.56, 14.534], [4.554, 5.082, 16.532], [9.59, 10.237, 13.236], [8.853, 2.912, 19.793], [2.735, 5.494, 18.103], [8.47, 6.972, 15.497], [5.972, 1.51, 15.006], [5.886, 9.255, 12.68], [4.231, 1.214, 16.013], [9.107, 7.75, 14.355], [5.53, 3.989, 18.11], [10.552, 3.023, 17.85], [9.156, 10.048, 17.432], [2.971, 5.22, 16.582], [9.304, 6.806, 13.129], [3.728, 8.107, 15.469], [2.544, 1.616, 14.958]]}, "run_times": ["melt and quench of 2 cells with the learned potential PET-MAD, 64 runs (166 atoms): 2,189 to 5,757 s each on 4 vCPUs (AMD EPYC, Intel Xeon).", "r²SCAN relaxation, 128 runs (166 atoms): 149 to 872 s each on 16 vCPUs (AMD EPYC, Intel Xeon).", "HSE06 single point, 4 runs (166 atoms): 520 to 951 s each on 16 vCPUs (AMD EPYC, Intel Xeon)."]}